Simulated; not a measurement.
{"formula": "Co2MnSn", "space_group": "Fm-3m", "property": "relaxed structure and ground state", "method": {"name": "optB88-vdW", "program": "VASP 6.6.1", "in_general": "The crystal is relaxed with density functional theory in VASP, a plane-wave PAW code, using optB88-vdW, a nonlocal van der Waals functional, with spin. DFT starts from a learned potential's guess (PET-MAD or PET-OMat) where that lies near the starting structure, and from the starting structure too where the guess goes far. A few collinear magnetic orders are tried wherever a moment survives, and the relaxation keeps the starting symmetry unless such an order lowers it. All this is at 0 K, for perfectly ordered crystals, without zero-point energy, spin–orbit coupling or a Hubbard U. VASP gives the energies, forces and stresses, and our own optimiser moves the atoms and the cell, with the stress corrected for the finite cutoff.", "caveats": ["This functional's exchange is a GGA's, which makes a magnetic insulator's gap far too narrow, or closes it. In our test rev-vdW-DF2 gave NiCl₂ 1.0 eV, where HSE06 gave 4.2."]}, "notes": ["This functional's exchange is a GGA's, which makes a magnetic insulator's gap far too narrow, or closes it. In our test rev-vdW-DF2 gave NiCl₂ 1.0 eV, where HSE06 gave 4.2."], "structure": {"cell": {"a": 5.977}, "sites": [["Co", "8c", 0.25, 0.25, 0.25], ["Mn", "4a", 0, 0, 0], ["Sn", "4b", 0.5, 0.5, 0.5]], "relaxed_in": "optB88-vdW", "starting_structure": "a measured one from the Crystallography Open Database", "before_relaxation": {"space_group": "Fm-3m", "cell": {"a": 6.01}, "sites": [["Co", "8c", 0.25, 0.25, 0.25], ["Mn", "4a", 0, 0, 0], ["Sn", "4b", 0.5, 0.5, 0.5]]}}, "values": {"volume_Å3_per_atom": 13.34, "density_g_per_cm3": 9.07, "formation_energy_eV_per_atom": -0.074, "band_gap_eV": 0.0, "magnetic_order": "ferromagnetic", "net_spin_moment_μB_per_formula_unit": 5.03, "largest_atomic_spin_moment_μB": 3.15}, "measured": ["Measured at an unlisted temperature: a = 6.010 Å (Monatshefte für Chemie 107, 977, 1976; COD 1525316). The relaxed volume is 1.6% smaller."], "notes_on_the_results": {"notes": ["Relaxed Co₂MnSn: space group Fm-3m, 4 atoms in the primitive cell, 13.34 Å³ per atom, 9.07 g/cm³", "Neighbours: Co has 4 Mn at 2.59 Å, 4 Sn at 2.59 Å and 6 Co at 2.99 Å. Mn has 8 Co at 2.59 Å and 6 Sn at 2.99 Å. Sn has 8 Co at 2.59 Å and 6 Mn at 2.99 Å.", "Formation energy: −0.074 eV per atom, from ferromagnetic hcp Co (space group P6_3/mmc), antiferromagnetic γ-Mn (space group I4/mmm, not its usual form) and grey Sn (space group Fd-3m).", "Magnetism: ferromagnetic, with a net moment of 5.03 μB per formula unit (μ₀M = 1.099 T). The moments within atomic spheres, whose radii are about 0.4 of each atom's shortest bond and so grow with it, are Co 0.98, Mn 3.15, Sn −0.04 μB.", "This is the lowest state found from eight collinear starts. On the structure relaxed from parallel spins, rougher runs with fewer k-points give the states these energies in meV per Co or Mn atom, by the share of Mn–Mn pairs that are opposed: parallel, 0; half at 4.23 Å and 2/3 at 5.98 Å, +102; half at 4.23 Å and all at 5.98 Å, +118; 2/3 at 4.23 Å and none at 5.98 Å, +123. With each relaxed and with the full k-points, the best other state of this shape lies 119 meV per Co or Mn atom higher. One opposed order ends in a cell of another shape, which differs from this one by a strain of up to 9%, and lies 103 meV per Co or Mn atom above this state. That isn't a coupling of the spins, and isn't counted as one. An order that turns over less often, as with two layers up and two down, or unevenly, as with one spin in four, lies closer to parallel spins, at +102 meV per Co or Mn atom in the rougher runs, but isn't counted as the best other state. The list leaves out further states, from +141 up.", "Band gap (optB88-vdW): none, so it is a metal. The density of states at the Fermi level, averaged over about 0.1 eV, is 0.33 per eV per atom. Its spin polarisation is 77%, in favour of the majority spin. It isn't a half-metal: the minority spin has a gap of 0.35 eV, but the Fermi level lies 0.17 eV below it."]}, "run_times": {"this_calculation": ["VASP, optB88-vdW single point, 11 runs (spin-polarised): from 20 s (4 atoms, 432 k-points, light settings) to 4.0 min (8 atoms, 500 k-points) on 16 vCPUs, summing to 21 min.", "VASP, optB88-vdW single point (16 atoms, 108 k-points, spin-polarised, light settings): 4.1 min on 32 vCPUs (Intel Xeon).", "The learned potential PET-OMat, finite-difference Hessian to precondition DFT's relaxation, 8 runs: from 10 s to 13 s (both of those: 8 atoms) on 4 vCPUs (AMD EPYC), summing to 96 s.", "VASP, optB88-vdW relaxation, 8 runs (spin-polarised): from 70 s (4 atoms, 7×7×7 k-mesh, 2 steps) to 24 min (8 atoms, 245 k-points, 8 steps) on 16 vCPUs, summing to 97 min.", "VASP, optB88-vdW single point with band energies (4 atoms, 13×13×13 k-mesh, bands at 89 k-points, spin-polarised): 1.9 min on 16 vCPUs (Intel Xeon).", "Together these used 34 vCPU-hours."]}}